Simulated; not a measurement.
{"formula": "Ca2RuIrO6", "space_group": "C2/m", "property": "Bader charges", "method": {"name": "r²SCAN, with Bader's analysis of the density", "program": "our DFT code", "known_error": "In our tests on over 100 crystals, our DFT code's and VASP's mean charges of an element differed by 0.01 e in the median, and by about 0.3 e at most, in perchlorates, where our DFT code's match a calculation with all the electrons."}, "notes": ["A Bader charge is not an oxidation state: in a salt it's usually smaller, and in an alloy it also counts how the atoms share the space.", "Our own script averages the atoms' charges, and gives any maximum of the density on a bond between two like atoms of a non-metal or metalloid to those atoms.", "The values leave out spin–orbit coupling.", "The remaining notes are on the crystal's structure and ground state.", "The magnetic orders were compared without spin–orbit coupling, which is strong on Ru and Ir, and can change which is lowest.", "r²SCAN can choose the wrong magnetic order, or give one to a crystal that really has none."], "caution": "The crystal's structure or ground state is in some doubt; see the notes after the results.", "structure": {"cell": {"a": 9.762, "b": 3.158, "c": 7.287, "beta": 90.13}, "sites": [["Ca", "4i", 0.249, 0, 0.7519], ["Ru", "2a", 0, 0, 0], ["Ir", "2c", 0, 0, 0.5], ["O", "4i", 0.0743, 0, 0.2486], ["O", "4i", 0.3736, 0, 0.4517], ["O", "4i", 0.3732, 0, 0.052]], "relaxed_in": "r²SCAN", "starting_structure": "a calculated one, made by putting other elements into a structure from the Materials Project or the Crystallography Open Database and relaxing it with the learned potential PET-OMat"}, "values": {"mean_charges_e": {"Ca": 1.59, "Ru": 1.79, "Ir": 1.72, "O": -1.11}, "mean_basin_volumes_Å3": {"Ca": 10.7, "Ru": 10.9, "Ir": 12.2, "O": 11.3}}, "ground_state": {"method": "r²SCAN", "program": "our DFT code", "energy_above_hull_meV_per_atom": 6, "magnetic_order": "antiferromagnetic"}, "notes_on_the_results": {"notes": ["The remaining notes are on the crystal's structure and ground state.", "In its magnetic order, a distortion strains the crystal by up to 0.5% and shifts atoms by up to 0.02 Å, which is averaged out in the structure that is given.", "Without a U, the gap in r²SCAN of a compound with moments on an open d shell can be several times too narrow."]}, "run_times": {"this_property": ["Our DFT code, r²SCAN single point with Bader charges (20 atoms, 192 k-points, spin-polarised): 40 s on 16 vCPUs (AMD EPYC)."]}}